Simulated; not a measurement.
{"formula": "Ba3RhAg", "space_group": "P2_1/m", "property": "Bader charges", "method": {"name": "r²SCAN, with Bader's analysis of the density", "program": "our DFT code", "known_error": "In our tests on over 100 crystals, our DFT code's and VASP's mean charges of an element differed by 0.01 e in the median, and by about 0.3 e at most, in perchlorates, where our DFT code's match a calculation with all the electrons."}, "notes": ["Sites are numbered by element in the order of the structure's list, and are given only where an element's atoms differ by 0.05 e or more.", "A Bader charge is not an oxidation state: in a salt it's usually smaller, and in an alloy it also counts how the atoms share the space.", "Our own script averages the atoms' charges, and gives any maximum of the density on a bond between two like atoms of a non-metal or metalloid to those atoms.", "Electrons between the atoms, as in an electride, count as an atom's unless the density has a maximum there."], "caution": "The crystal's structure or ground state is in some doubt; see the notes after the results.", "values": {"mean_charges_e": {"Ba": 0.95, "Rh": -1.24, "Ag": -1.6}, "charges_of_unlike_sites_e": {"Ba1": 0.99, "Ba2": 0.85, "Ba3": 1.0}, "mean_basin_volumes_Å3": {"Ba": 35.1, "Rh": 31.4, "Ag": 49.9}}, "structure": {"cell": {"a": 8.998, "b": 4.884, "c": 9.278, "beta": 113.76}, "sites": [["Ba", "2e", 0.0734, 0.25, 0.2308], ["Ba", "2e", 0.3021, 0.25, 0.8991], ["Ba", "2e", 0.6591, 0.25, 0.4227], ["Rh", "2e", 0.031, 0.25, 0.5385], ["Ag", "2e", 0.6631, 0.25, 0.8241]], "relaxed_in": "r²SCAN", "starting_structure": "a calculated one from the Alexandria database"}, "ground_state": {"method": "r²SCAN", "program": "our DFT code", "energy_above_hull_meV_per_atom": 59, "magnetic_order": "antiferromagnetic", "kind_of_order_is_decided_in_this_method": false}, "notes_on_the_results": {"notes": ["The remaining notes are on the crystal's structure and ground state.", "The magnetic order is undecided, since the lowest states are too close to rank with confidence. DFT often gives a metal weak moments that the real one lacks, so this one's may not be real."]}, "run_times": {"this_property": ["Our DFT code, r²SCAN single point with Bader charges, with its SCF unconverged (20 atoms, 120 k-points, spin-polarised): 12 min on 16 vCPUs (AMD EPYC).", "Our DFT code, r²SCAN single point with Bader charges (20 atoms, 120 k-points, spin-polarised): 13 min on 32 vCPUs (AMD EPYC).", "Together these used 10 vCPU-hours."]}}